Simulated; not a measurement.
{"formula": "Mn2Pd5Ga", "space_group": "Pbam", "property": "Bader charges", "method": {"name": "r²SCAN, with Bader's analysis of the density", "program": "our DFT code", "known_error": "In our tests on over 100 crystals, our DFT code's and VASP's mean charges of an element differed by 0.01 e in the median, and by about 0.3 e at most, in perchlorates, where our DFT code's match a calculation with all the electrons."}, "notes": ["Sites are numbered by element in the order of the structure's list, and are given only where an element's atoms differ by 0.05 e or more.", "A Bader charge is not an oxidation state: in a salt it's usually smaller, and in an alloy it also counts how the atoms share the space.", "Our own script averages the atoms' charges, and gives any maximum of the density on a bond between two like atoms of a non-metal or metalloid to those atoms.", "Electrons between the atoms, as in an electride, count as an atom's unless the density has a maximum there.", "The remaining notes are on the crystal's structure and ground state.", "r²SCAN can give a metal moments that are too large, or that the real one lacks, and can choose the wrong order."], "structure": {"cell": {"a": 5.438, "b": 10.663, "c": 4.058}, "sites": [["Mn", "4g", 0.1846, 0.1383, 0], ["Pd", "2b", 0, 0, 0.5], ["Pd", "4g", 0.1925, 0.3912, 0], ["Pd", "4h", 0.0686, 0.741, 0.5], ["Ga", "2d", 0, 0.5, 0.5]], "relaxed_in": "r²SCAN", "starting_structure": "a calculated one from the Alexandria database"}, "values": {"mean_charges_e": {"Mn": 0.94, "Pd": -0.49, "Ga": 0.56}, "charges_of_unlike_sites_e": {"Pd1": -0.49, "Pd2": -0.52, "Pd3": -0.45}, "mean_basin_volumes_Å3": {"Mn": 10.8, "Pd": 16.8, "Ga": 11.9}}, "ground_state": {"method": "r²SCAN", "program": "our DFT code", "energy_above_hull_meV_per_atom": 0, "magnetic_order": "ferromagnetic"}, "run_times": {"this_property": ["Our DFT code, r²SCAN single point with Bader charges (16 atoms, 360 k-points, spin-polarised): 93 s on 16 vCPUs (Intel Xeon)."]}}